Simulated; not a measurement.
{"formula": "PuSeBr", "space_group": "Pmmn", "property": "refractive index and optical absorption", "method": {"name": "r²SCAN+rVV10 by independent particles, moved to HSE06's gap, without excitons, local fields, phonons or spin–orbit coupling", "program": "dft", "known_error": "We have no test on magnets, and in our tests on 54 other crystals with direct gaps over 1.2 eV, it missed the refractive index measured below the gap by 3% on average."}, "notes": ["Spin–orbit coupling, which is left out, splits a partly filled f shell, and may change the gap and this spectrum markedly.", "The onsets share the error of HSE06's gap. We have no test on such magnets, and in our tests on four magnetic dioxides of actinides HSE06 missed the measured gap by 0.3 eV on average.", "The remaining notes are on the crystal's structure and ground state.", "A partly filled 5f shell has several states in r²SCAN, and a calculation can end in one that is up to 0.1 eV per atom above the lowest, with another gap and another ranking of the magnetic orders.", "r²SCAN puts the filled 5f levels of plutonium too high and the empty ones too low, so the real gap may be much wider than r²SCAN's.", "r²SCAN+rVV10 can choose the wrong magnetic order, or give one to a crystal that really has none."], "caution": "Some of these results are doubtful; see the notes after them.", "values": {"refractive_index_at_long_wavelengths": 2.21, "electronic_permittivity": 4.87, "refractive_index_at_589_nm": 2.33, "refractive_index_at_589_nm_by_polarisation": {"along a": 2.38, "along b": 2.43, "along c": 2.17}, "birefringence_at_long_wavelengths": 0.18, "birefringence_at_589_nm": 0.253, "abbe_number": null, "onset_of_direct_absorption_at_1_per_μm_eV": 2.61, "onset_above_band_gap_eV": 0.3, "onset_of_direct_absorption_at_10_per_μm_eV": 3.1, "direct_absorption_at_589_nm_per_μm": 0, "efficiency_of_an_ideal_solar_cell_0.5_μm_thick_by_direct_absorption_percent": 8.8}, "structure": {"origin_choice": 2, "cell": {"a": 4.315, "b": 5.72, "c": 7.829}, "sites": [["Pu", "2a", 0.25, 0.25, 0.1614], ["Se", "2b", 0.25, 0.75, 0.0905], ["Br", "2b", 0.25, 0.75, 0.5931]], "relaxed_in": "r²SCAN+rVV10", "starting_structure": "a calculated one from the Alexandria database"}, "ground_state": {"method": "r²SCAN+rVV10", "program": "dft", "energy_above_hull_meV_per_atom": 50, "magnetic_order": "antiferromagnetic"}, "notes_on_the_results": {"notes": ["Every transition is moved up by 1.83 eV, which makes the least direct gap 2.58 eV, as in HSE06. The band gap in HSE06 is 2.31 eV, and without phonons nothing is absorbed between the two.", "The transition across r²SCAN+rVV10's least direct gap is forbidden or nearly so: its Kane energy 2|p|²/m is under 0.01 eV. No transition at that point up to 3.0 eV higher has a mean Kane energy of 1 eV.", "Some polarisation reaches 1 per μm at 2.58 eV, and at 2.82 eV all of them do, a spread of 0.24 eV. By axis, it is first reached at 2.79 eV along a, 2.58 eV along b and 2.82 eV along c.", "Up to 10 eV, the mean ε₂, smoothed by 0.1 eV, has peaks of 2.0 at 3.2 eV, 4.6 at 4.8 eV, 5.1 at 6.0 eV and 5.3 at 7.0 eV.", "The mean index rises by 0.1657 from 656 to 486 nm, for an Abbe number of 8.0, which doesn't count, since the crystal absorbs at or near those wavelengths.", "Sunlight (AM1.5G) offers 8.8 mA/cm² above the band gap of 2.31 eV, of which a film 500 nm thick on a mirror, with no reflection at its front, absorbs 4.8 by direct transitions. With only the radiative loss of a perfect absorber with that gap, a film's efficiency would be 8.8%. That is as uncertain as the absorption near the edge.", "The shift exceeds the gap that it corrects, so the strength of the absorption near the edge is uncertain. Where that absorption is strong, the index is uncertain too, even at long wavelengths. In a magnet one shift for all transitions is crude, and those within an ion's own shell, which colour many such crystals, are missing. Local fields would lower the index and the absorption most for light polarised perpendicular to its layers. In our tests on four layered semiconductors, that index less the one within the layers was 0.2 to 0.6 too high, so a large birefringence may be half the real one, and a small one many times too small or of the wrong sign. With Pu, spin–orbit coupling could lower the edge by anything from almost nothing to about 1.2 eV, and no value from this spectrum is corrected for that. If p, d or f levels of Pu form a band edge, spin–orbit coupling mixes them, which can brighten a weak or forbidden transition, though not one that parity forbids, and can shrink the spread between polarisations. r²SCAN+rVV10 misplaces the f levels of Pu, so the transitions from or to them are unreliable.", "The remaining notes are on the crystal's structure and ground state.", "The ground state's moments on plutonium are the spins alone, without the orbital moments that spin–orbit coupling brings. The real moments on plutonium, and their order, may be quite different, or they may vanish."]}, "run_times": {"this_property": ["HSE06 single point with band energies, 2 runs (12 atoms, 18 k-points, bands at 9 k-points, spin-polarised): 8.6 to 12 min each on 16 vCPUs (Intel Xeon).", "PBEsol+U single point, 2 runs (12 atoms, 8 k-points, spin-polarised): 16 to 31 s each on 4 vCPUs (Intel Xeon).", "PBEsol+U search for the lowest filling of the orbitals (12 atoms, 8 k-points, spin-polarised, light settings): 1.8 min on 4 vCPUs (Intel Xeon).", "r²SCAN+rVV10 single point with independent-particle optics, 2 runs (12 atoms, 112 k-points, spin-polarised): 33 s (1 k-point for the optics, 68 empty bands) and 14 min (115 empty bands, k·p interpolation between the k-points) on 16 vCPUs.", "Together these used 9.5 vCPU-hours."]}}